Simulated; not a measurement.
{"formula": "NaFeBr3", "space_group": "Ama2", "property": "effective masses", "method": {"name": "r²SCAN+U+rVV10 without spin–orbit coupling or phonons, as the bare bands' conductivity masses, averaged over each edge's carriers at 300 K", "program": "The DFT code and BoltzTraP2 26.3.1"}, "notes": ["The layers lie in the ac plane.", "A carrier's mass is the harmonic mean over directions.", "The distance to the next band is the least at one k-point, among the states within 0.1 eV of the edge.", "The masses are averaged over magnetic domains.", "The moments are held in their order, which a real crystal may have lost at 300 K. Another order, even of nearly the same energy, can halve or double a heavy mass.", "Values are capped at 50 mₑ. A heavier mass is only rough, and the interpolation's noise can make it far too light.", "These masses can depend strongly on the U, and with the same U two codes differed by a quarter in one of our tests. Real carriers in such a crystal may hop as small polarons, which are left out.", "The remaining notes are on the crystal's structure and ground state.", "In our tests on five chlorides and bromides, the gap in r²SCAN with a U was up to 1.5 eV too narrow.", "r²SCAN+U+rVV10 can choose the wrong magnetic order, or give one to a crystal that really has none."], "caution": "Some of these results are doubtful; see the notes after them.", "structure": {"cell": {"a": 4.141, "b": 21.344, "c": 6.817}, "sites": [["Na", "4b", 0.25, 0.1673, 0], ["Fe", "4b", 0.25, 0.3772, 0.0493], ["Br", "4b", 0.25, 0.0715, 0.686], ["Br", "4b", 0.25, 0.2783, 0.2387], ["Br", "4b", 0.25, 0.4003, 0.7035]], "relaxed_in": "r²SCAN+U+rVV10 (U = 2.5 eV on Fe)", "starting_structure": "a calculated one from the Alexandria database"}, "values": {"electron_mass_mₑ": 23, "electron_masses_by_direction_mₑ": {"along a": 12, "along b": 26, "along c": "over 50"}, "electron_mass_within_layers_mₑ": 22, "electron_density_of_states_mass_mₑ": 12, "effective_density_of_conduction_states_at_300_K_per_cm3": 1.1e+21, "distance_to_the_next_conduction_band_of_its_spin_eV": 0.01, "hole_mass_mₑ": 20, "hole_masses_by_direction_mₑ": {"along c": 14, "along a": 19, "along b": 48}, "hole_mass_within_layers_mₑ": 16, "hole_density_of_states_mass_mₑ": 10, "effective_density_of_valence_states_at_300_K_per_cm3": 8e+20, "distance_to_the_next_valence_band_of_its_spin_eV": 0.04}, "ground_state": {"method": "r²SCAN+U+rVV10", "program": "dft", "energy_above_hull_meV_per_atom": 69, "magnetic_order": "antiferromagnetic"}, "notes_on_the_results": {"notes": ["Electrons: 12.5 mₑ along a, 26.3 along b and 93 along c, with a harmonic mean of 23.2. Within the layers the mass runs from 12.5 mₑ along a to 93 along c, with a harmonic mean of 22.0, or 20.0 with the heavier counted as 50. Their density-of-states mass, with all bands and valleys, is 12.1 mₑ. At the edge's own wavevector, the next band of its spin lies 0.12 eV higher. Among the states within 0.1 eV of the edge, that vertical distance falls to about 0.01 eV.", "HSE06 puts a band edge in another valley, so the masses may differ from these.", "The magnetic cell is twice as large as the crystal's primitive cell. That folds the bands, so the next band can be the same one, brought from another wavevector."], "on_the_method": {"known_error": "We have no test on magnets or on bands as narrow as its electrons' and holes', whose masses depend strongly on the functional and the U, and whose real carriers often hop as small polarons."}}, "run_times": {"this_property": ["r²SCAN+U+rVV10 single point with band energies, 5 runs (20 atoms, 72 k-points, spin-polarised): from 32 s (bands at 2 k-points) to 3.9 min (bands at 320 k-points) on 16 vCPUs, summing to 9.1 min.", "BoltzTraP2, band interpolation and Boltzmann transport (20 atoms, 12 bands, 83 irreducible k-points): 3 s on 4 vCPUs (AMD EPYC).", "Together these used 2.4 vCPU-hours."]}}